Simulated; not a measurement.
{"formula": "HfTiON2", "space_group": "I4mm", "property": "relaxed structure and formation energy", "method": {"name": "r²SCAN", "program": "dft", "known_error": "On compounds other than oxides and halides in our tests, it missed measured formation enthalpies by 0.06 eV per atom and volumes by 1.6% on average. Its competing phases and elements may have used any of our builds. Put on one zero, their energies agreed within 0.13 meV per atom in nine of ten, but about one magnetic run in fifty ended in another state."}, "notes": ["A learned potential took the relaxation's first steps, and DFT finished it. No distortion of lower symmetry was looked for, except any that an order of spins or orbitals brings, so the crystal may be unstable against one.", "The values with spin–orbit coupling rest on a further run, with no atom moved. All the others leave it out.", "The hull is built from a list of measured and predicted phases of these elements, in the same method. Most of those were relaxed by a learned potential and then loosely by DFT, which in a few left the potential's cell as it was.", "In our tests the cohesive energies of 22 transition metals missed by 0.4 eV per atom on average, and a compound carries its elements' errors in proportion.", "Our list of phases has no other structure of this formula, so none was compared.", "The gap in r²SCAN is typically 20 to 30% too narrow, by our tests."], "structure": {"cell": {"a": 3.882, "c": 10.405}, "sites": [["Hf", "2a", 0, 0, 0], ["Ti", "2a", 0, 0, 0.3604], ["O", "2a", 0, 0, 0.189], ["N", "4b", 0, 0.5, 0.4233]], "relaxed_in": "r²SCAN", "before_relaxation": {"source": "a calculated one from the Open Quantum Materials Database", "space_group": "Cm", "cell": {"a": 5.469, "b": 5.478, "c": 5.759, "beta": 115.41}, "sites": [["Hf", "2a", 0, 0, 0], ["Ti", "2a", 0.37, 0, 0.7213], ["O", "2a", 0.206, 0, 0.3743], ["N", "4b", 0.1774, 0.2505, 0.8461]]}}, "values": {"formation_energy_eV_per_atom": -2.274, "energy_above_hull_meV_per_atom": 116, "cohesive_energy_eV_per_atom": 6.97, "band_gap_eV": 1.38, "gap_is_direct": false, "least_direct_gap_eV": 1.76, "density_g_per_cm3": 5.73, "volume_Å3_per_atom": 15.68, "magnetic_order": "none", "formation_energy_with_spin_orbit_eV_per_atom": -2.273, "band_gap_with_spin_orbit_eV": 1.38, "least_direct_gap_with_spin_orbit_eV": 1.71, "dimensions_of_bonding": 3, "is_polar": true, "nearest_neighbours_Å": {"Ti–O": 1.78, "Hf–O": 1.97, "Ti–N": 2.05}, "neighbours": {"Hf": "1 O at 1.97 Å and 4 N at 2.10 Å [HfON₄ square pyramid]", "Ti": "1 O at 1.78 Å and 4 N at 2.05 Å [TiON₄ square pyramid]", "O": "1 Ti at 1.78 Å and 1 Hf at 1.97 Å (Ti–O–Hf 180°)", "N": "2 Ti at 2.05 Å and 2 Hf at 2.10 Å"}, "shortest_distances_of_other_pairs_Å": {"Hf–Ti": 3.11, "Hf–Hf": 3.88, "Ti–Ti": 3.88}, "lowest_mixture_of_other_formulas": [{"formula": "Hf3O3N2", "space_group": "Cmc2_1", "share_of_atoms": 0.533, "formation_energy_eV_per_atom": -2.988, "structure_is_from": "our own calculations"}, {"formula": "Ti8N9", "space_group": "P-1", "share_of_atoms": 0.425, "formation_energy_eV_per_atom": -1.872, "structure_is_from": "our own calculations"}, {"formula": "N2", "space_group": "Pa-3", "share_of_atoms": 0.042, "formation_energy_eV_per_atom": -0.016, "structure_is_from": "the Materials Project"}], "energy_above_that_mixture_meV_per_atom": 116}, "notes_on_the_results": {"notes": ["The crystal's relaxation began in space group Cm with 5 atoms in the primitive cell, and ended within 0.03 Å of the higher symmetry of space group I4mm.", "Through its 1 O and 4 N, Hf shares edges with 4 Ti, and corners with 4 Hf (Hf–N–Hf 135°) and 1 Ti. Through its 1 O and 4 N, Ti shares edges with 4 Hf, and corners with 1 Hf and 4 Ti (Ti–N–Ti 143°).", "The formation energy is relative to hcp Hf, ω-Ti (lower in r²SCAN than its usual form), O₂ molecules and N₂ molecules.", "No moments survive from a start with parallel spins.", "The band gap is indirect, from a point near k = (0.24, 0.24, 0.86) to Γ. The least direct gap lies at Γ. Here k is in the reciprocal axes of the conventional cell."]}, "run_times": {"relaxation_and_ground_state": ["The learned potential PET-MAD, first guess at the structure, which DFT may not use (5 atoms): 13 s on 4 vCPUs (AMD EPYC).", "r²SCAN single point, 2 runs (5 atoms): 7 s (75 k-points) and 22 s (144 k-points, spin-polarised) on 4 vCPUs (Intel Xeon).", "r²SCAN relaxation (5 atoms, 144 k-points, 7 steps): 24 s on 4 vCPUs (Intel Xeon).", "r²SCAN relaxation (5 atoms, 512 k-points, 4 steps): 12 s on 16 vCPUs (Intel Xeon).", "r²SCAN single point with band energies, 3 runs (5 atoms, 147 k-points): from 8 s (bands at 24 k-points) to 15 s (bands at 88 k-points) on 4 vCPUs (Intel Xeon), summing to 33 s.", "r²SCAN+SOC single point with band energies (5 atoms, 75 k-points, bands at 10 k-points): 12 s on 4 vCPUs (Intel Xeon).", "Together these used 11 vCPU-minutes."]}}